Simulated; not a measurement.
{"formula": "La2ZnPdO6", "space_group": "P2_1/c", "property": "point defect", "of": {"defect": "Al on Zn's site"}, "method": {"name": "r²SCAN supercell at one k-point, searched from several starting structures in PBEsol, relaxed in VASP, given its energies by single points in our DFT code, corrected for its size, and set against HSE06's band edges", "program": "VASP 6.6.1 for the supercells' structures, with our DFT code for their energies, our DFT code for the band edges and the permittivity, and pydefect 0.10.1 for the correction", "known_error": "Twenty donors' levels were 0.15 eV from measured ones on average, but the seven deeper than 0.1 eV were 0.4 off and the worst 1.4; formation energies were 0.5 eV off for Schottky and Frenkel pairs, nearly all in halides, and a like calculation of neutral oxygen vacancies was 0.8 eV off. All those tests but the oxygen vacancies' had VASP's energies for the supercells, and not our DFT code's. The cells weren't relaxed again in our DFT code, which would usually change the energies only slightly."}, "notes": ["Charges from +1 to −1 were calculated, in a supercell of 80 atoms whose images lie 11.2 Å apart. There, at one mean-value k-point, away from Γ, VASP relaxed eight defect structures with PBEsol, and then, with r²SCAN, the best at each charge that the defect held. A relaxation stops, often at its first step in the second functional, once it is predicted to gain under 4 meV more in the first or 8 meV in the second, and that gain is counted. One that runs out of steps may have up to 50 meV left. The size correction (after Kumagai and Oba) uses a static permittivity of 22 to 23 by axis.", "Only the nearest neighbours are listed, so longer bonds may be left out. In such a compound of Pd, HSE06's gap may be too wide as well as too narrow, and the levels' depths err with it. The edges' error also passes into the formation energies of charged states, and of those with a shallow or localised carrier.", "The remaining notes are on the crystal's structure and ground state.", "The gap of an oxide of Zn, Cd, In or tetravalent Sn in r²SCAN is often half the real one."], "caution": "Some of these results are doubtful; see the notes after them.", "structure": {"cell": {"a": 5.583, "b": 5.652, "c": 9.673, "beta": 125.22}, "sites": [["La", "4e", 0.2594, 0.0451, 0.7496], ["Zn", "2a", 0, 0, 0], ["Pd", "2d", 0.5, 0, 0.5], ["O", "4e", 0.169, 0.0186, 0.253], ["O", "4e", 0.2573, 0.7064, 0.0448], ["O", "4e", 0.3409, 0.213, 0.0456]], "relaxed_in": "r²SCAN", "starting_structure": "a calculated one from the Alexandria database"}, "values": {"host_band_gap_eV": 2.94, "stable_charges": [1, 0], "further_charges_may_be_stable": true, "transition_levels": [{"charges": "+1/0", "above_valence_band_eV": null, "below_conduction_band_eV": null}], "formation_energy_with_fermi_level_at_valence_band_top_eV": {"+1": -0.98, "0": null}, "formation_energy_with_fermi_level_in_mid_gap_eV": 0.49, "growth_for_these_energies": {"chemical_potentials_from_elements_at_0_K_eV": {"Al": -7.46, "Zn": -2.33}, "in_equilibrium_with": ["solid ZnO from the Materials Project", "solid La₂Pd₂O₅ from the Materials Project", "solid La₂O₃ from the Materials Project", "solid LaAlO₃ from the Materials Project"]}, "unpaired_electrons": {"+1": 0, "0": 1}}, "ground_state": {"method": "r²SCAN", "program": "our DFT code", "energy_above_hull_meV_per_atom": 0, "magnetic_order": "none"}, "notes_on_the_results": {"notes": ["Aligned by the mean electrostatic potential, HSE06's valence-band top lies 0.97 eV below r²SCAN's, and its conduction-band bottom 0.30 eV above r²SCAN's, whose gap is 1.67 eV with the supercell's settings. Unless it is said below, a deep level stays put while those edges move, so its depth changes by that edge's shift.", "The formation energies and levels are from single points in our DFT code with r²SCAN, at the same k-point, on the structures that VASP relaxed: the perfect cell's and the defect's at charges of +1, 0 and −1, and also as the trapped electron distorts it. The elements' energies are our DFT code's too, as the chemical potentials are. The structures, the spins, the orbitals that decide which states count and the relaxation that follows a capture are VASP's. So are r²SCAN's own gap and band edges above.", "It isn't known whether the defect can turn negative.", "At a charge of +1, it has 6 O at 1.95 Å, where Zn had 6 O at 2.07 Å. At a charge of 0 the defect has the localised electron. 46% of its orbital is on one Pd, with 24% in all on two O nearby. The Pd's 6 bonds to O, of 2.01 to 2.08 Å, lengthen by between 0.01 and 0.16 Å.", "By these energies the crystal can't form from O₂ at 1000 K and 1 bar (−1.10 eV for O), so the growth that needs the least of that gas is taken, whether or not it is the best.", "The following capture's numbers are only for information, and aren't settled, since the energy of one of its two charges isn't. At a charge of 0 the defect can capture a hole from the valence-band top, which frees 2.38 eV. The atoms then move, by 2.0 amu^½ Å in mass-weighted distance, and give 0.63 eV to phonons, so the emission peaks at 1.76 eV. Of that relaxation, 0.18 eV is the correction for the cell's size, mostly for the ions' polarisation beyond it. The motion and its forces are only those within the cell. By the forces that set off that motion, the phonons' mean energy is 52 meV, and so the Huang–Rhys factor is 12. That makes the band 0.43 eV wide at half its height in the cold, and 0.49 eV at 300 K. The two states' parabolas cross 1.2 eV up, which is the classical barrier to capture without light. Any error in HSE06's gap passes into these energies.", "At a charge of −1 the extra electrons spread widely from each of the search's usual starting structures that settled in PBEsol, whose conduction band lies too low. So three distorted starting structures were relaxed again at a k-point where that band lies 0.17 eV higher. None gave a settled structure with those electrons localised in the gap. A DX centre isn't ruled out.", "At a charge of 0 the electron is loosely trapped. In our tests such ones came out up to 1.1 eV deeper than in HSE06, so that charge's energy and levels aren't settled.", "These numbers aren't settled, and are only for information. With the Fermi level at the valence-band top, the formation energy came out at 1.41 eV at a charge of 0. A localised carrier's energy is from an orbital of the distorted cell without it, and moves with its band edge from r²SCAN to HSE06. Counted from the valence-band top, the runs put the level (+1/0) at 2.38 eV.", "With the Fermi level less than 0.98 eV above the valence-band top its energy is below zero, so it would form until it had pushed the Fermi level back."]}, "run_times": {"this_property": ["Our DFT code, r²SCAN single point (20 atoms, 36 k-points): 16 s on 4 vCPUs (Intel Xeon).", "Our DFT code, HSE06 single point (20 atoms, 32 k-points): 1.9 min on 16 vCPUs (Intel Xeon).", "Our DFT code, r²SCAN single point with band energies (20 atoms, 72 k-points, bands at 4 k-points): 24 s on 4 vCPUs (Intel Xeon).", "Our DFT code, r²SCAN DFPT Γ-point phonons, permittivity and Born charges with their ground state (20 atoms, 75 k-points, further k-points of its own for the field's response): 82 s on 16 vCPUs (Intel Xeon).", "pydefect, finite-size charge corrections, 13 runs: 1 to 3 s each on 4 vCPUs (AMD EPYC), summing to 27 s.", "Our DFT code, r²SCAN single point, 5 runs (80 atoms, 1 k-point): from 51 s (charged cell) to 1.8 min (spin-polarised) on 4 vCPUs (Intel Xeon), summing to 5.4 min.", "Our DFT code, r²SCAN single point with band energies (20 atoms, 72 k-points, bands at 14 k-points): 36 s on 4 vCPUs (Intel Xeon).", "Its runs, timed or not, include those on the perfect crystal, and any on an element, but not those behind its hull of competing phases."]}}